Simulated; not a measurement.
{"formula": "Sc5Ir2", "space_group": "C2/c", "property": "Bader charges", "method": {"name": "r²SCAN, with Bader's analysis of the density", "program": "our DFT code", "known_error": "In our tests on over 100 crystals, our DFT code's and VASP's mean charges of an element differed by 0.01 e in the median, and by about 0.3 e at most, in perchlorates, where our DFT code's match a calculation with all the electrons."}, "notes": ["Sites are numbered by element in the order of the structure's list, and are given only where an element's atoms differ by 0.05 e or more.", "A Bader charge is not an oxidation state: in a salt it's usually smaller, and in an alloy it also counts how the atoms share the space.", "Our own script averages the atoms' charges, and gives any maximum of the density on a bond between two like atoms of a non-metal or metalloid to those atoms.", "Electrons between the atoms, as in an electride, count as an atom's unless the density has a maximum there.", "The values leave out spin–orbit coupling."], "structure": {"cell": {"a": 14.464, "b": 6.121, "c": 6.746, "beta": 96.72}, "sites": [["Sc", "4e", 0, 0.0695, 0.25], ["Sc", "8f", 0.0902, 0.3703, 0.921], ["Sc", "8f", 0.2228, 0.0585, 0.3176], ["Ir", "8f", 0.1098, 0.222, 0.5691]], "relaxed_in": "r²SCAN", "starting_structure": "a calculated one from the Alexandria database"}, "values": {"mean_charges_e": {"Sc": 1.32, "Ir": -3.3}, "charges_of_unlike_sites_e": {"Sc1": 1.44, "Sc2": 1.38, "Sc3": 1.2}, "mean_basin_volumes_Å3": {"Sc": 14.1, "Ir": 38.9}}, "ground_state": {"method": "r²SCAN", "program": "our DFT code", "energy_above_hull_meV_per_atom": 37, "magnetic_order": "none"}, "run_times": {"this_property": ["Our DFT code, r²SCAN single point with Bader charges (14 atoms, 320 k-points): 20 s on 16 vCPUs (AMD EPYC)."]}}